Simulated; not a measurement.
{"formula": "Li2AgNp3S8", "space_group": "R3m", "property": "magnetic ground state among collinear orders", "method": {"name": "r²SCAN", "program": "dft", "known_error": "On compounds of Ce, Yb and the actinides in our tests, it told rightly whether a magnet has a net moment or is an antiferromagnet in 29 of 41, and gave moments to 30 of 43 that have no magnetic order."}, "notes": ["The moments are spins alone, and a site's is that within a sphere whose radius is about 0.4 of its atom's shortest bond.", "A label such as S1 counts that element's sites, in the structure's order.", "The values with spin–orbit coupling rest on a further run, with no atom moved and the spins started along c. All the others leave it out. A small change in an actinide's spin doesn't show that the coupling matters little.", "A partly filled 5f shell has several states in r²SCAN, and a calculation can end in one that is up to 0.1 eV per atom above the lowest, with another gap and another ranking of the magnetic orders.", "The moments on neptunium are the spins alone, without the orbital moment, which opposes the spin and is usually as large or larger. The real moments on neptunium, and their order, may be quite different, or they may vanish.", "r²SCAN puts the filled 5f levels of neptunium too high and the empty ones too low, so the real gap may be much wider than r²SCAN's."], "caution": "Some of these results are doubtful; see the notes after them.", "structure": {"cell": {"a": 8.029, "c": 18.14}, "sites": [["Li", "3a", 0, 0, 0], ["Li", "3a", 0, 0, 0.3877], ["Ag", "3a", 0, 0, 0.6077], ["Np", "9b", 0.167, 0.833, 0.8311], ["S", "3a", 0, 0, 0.2445], ["S", "3a", 0, 0, 0.7522], ["S", "9b", 0.1546, 0.8454, 0.0861], ["S", "9b", 0.1792, 0.8208, 0.5759]], "relaxed_in": "r²SCAN", "starting_structure": "a calculated one from the Alexandria database"}, "values": {"magnetic_order": "ferromagnetic", "kind_of_order_is_decided_in_this_method": false, "net_moment_μB_per_formula_unit": 8.0, "magnetisation_T": 0.28, "site_moments_μB": {"Ag": -0.04, "Np": [2.9, 2.52], "S1": -0.08, "S2": -0.09, "S3": [-0.09, -0.13], "S4": [-0.1, -0.14]}, "with_spin_orbit": {"sizes_of_spin_moments_μB": {"Np": {"from": 2.32, "to": 2.73}}, "net_spin_moment_μB_per_formula_unit": 7.62}, "without_it_on_the_same_k_points": {"sizes_of_spin_moments_μB": {"Np": {"from": 2.52, "to": 2.9}}, "net_spin_moment_μB_per_formula_unit": 8.0}, "list_of_orders_from_another_structure_or_filling": [{"order": "spins opposed in none of the Np–Np pairs at 3.99 Å, 2/3 at 4.00 Å and 2/3 at 6.51 Å", "energy_meV_per_magnetic_atom": -8.2}, {"order": "spins opposed in none of the Np–Np pairs at 3.99 Å, 2/3 at 4.00 Å and 1/3 at 6.51 Å", "energy_meV_per_magnetic_atom": -8.1}, {"order": "spins opposed in 2/3 of the Np–Np pairs at 3.99 Å, none at 4.00 Å and 2/3 at 6.51 Å", "energy_meV_per_magnetic_atom": -7.1}, {"order": "spins opposed in 2/3 of the Np–Np pairs at 3.99 Å, none at 4.00 Å and 1/3 at 6.51 Å", "energy_meV_per_magnetic_atom": -7.1}, {"order": "parallel spins", "energy_meV_per_magnetic_atom": 0}]}, "ground_state": {"method": "r²SCAN", "program": "dft", "energy_above_hull_meV_per_atom": 65}, "notes_on_the_results": {"notes": ["By their coarse meshes of k-points, the list's energies can be several meV off.", "The runs in the list of orders had another structure, spin state or filling of the orbitals than the ground state, so their energies don't measure the coupling of its spins.", "The magnetic order is undecided, since an order that lay near or below parallel spins in rougher runs has no final run on this structure. The values are for the lowest that has one.", "This is the lowest state found from nine collinear starts. The list's distances and energies, per Np, are from rougher runs with fewer k-points, on the structure to which parallel spins first relaxed. With the two compared states relaxed and with the full k-points, the best other state (spins opposed in 2/3 of the pairs at 3.99 Å, 2/3 at 4.00 Å and 1/3 at 6.51 Å) lies 34 meV per Np higher. The list leaves out further states, from −6.4 up. In the list, the states at −8.2, −8.1 and 0 are metals.", "Parallel spins gain 68 meV per Np by a distortion that changes the crystal's symmetry, to which an opposed order led. Much of that gain may come from another filling of the f orbitals, and not from the atoms' moves.", "A distortion to a lower symmetry strains the crystal by up to 0.7% and shifts atoms by up to 0.07 Å, which is averaged out in the structure that is given. Before that averaging, 1/3 of Np has 6 S (4 at 2.61 and 2 at 2.71 Å) and 2/3 has 6 S at 2.65 to 2.74 Å.", "Another order, which lay 8.2 meV per Np below parallel spins in the rougher runs, has no final run on this state's structure. So their lead may be smaller."]}}